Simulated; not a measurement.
{"subject": "In₂O₃ with Al on 1.56% of the In sites (4.8×10²⁰ cm⁻³)", "series": ["Dopants on 1.56% of the In sites of In₂O₃ (4.8×10²⁰ cm⁻³)", "Al on In in In₂O₃"], "host": {"name": "In₂O₃", "space_group": "Ia-3", "conventional_vectors_ang": {"a": [0.0, 0.0, -10.157], "b": [0.0, 10.157, 0.0], "c": [10.157, 0.0, 0.0]}, "about": "Its lattice was relaxed beforehand in our DFT code, with r²SCAN.", "conduction_edge_at": "Γ", "valence_edge_at": "0.19 of the way from Γ to H"}, "cell": {"about": "One neutral dopant in a periodic cell with the undoped lattice, so the dopants form an ordered array, all of them substitutional, with no pairs, clusters or compensating defects. It doesn't show whether so much can be dissolved, or how much of it would be active in a real sample. In particular, one neutral dopant can't form a negative DX centre by taking another's electron.", "formula": "In63O96Al", "nearest_dopants_apart_ang": 14.4, "vectors_ang": [[0.0, 10.157, 10.157], [10.157, 0.0, 10.157], [10.157, 10.157, 0.0]]}, "structure": {"method": "r²SCAN in VASP 6.6.1 (our patched build), on a k-mesh of 3×3×3, through Γ, with our own optimiser. PBEsol first relaxed 12 starts with no symmetry in a cell of 80 atoms: the dopant on each of the 2 distinct sites, and on the best one or two, with its neighbours moved out or in, with a bond broken in either of two ways, and shaken. r²SCAN then relaxed the lowest few there, each with the symmetry that it nearly had, and the best once more with no symmetry and a bond stretched. The lowest, and up to three others that might be lower at this concentration, were then relaxed in this cell. A form with less symmetry is taken only if it's lower by about 0.03 eV. In r²SCAN, a dopant whose valence differs from the replaced atom's began with a moment, and unless one is given lost it, or was lower without it. A hybrid's own relaxation, which wasn't run, might trap a carrier that this leaves free.", "site": "In 8b, beside 6 O", "point_group": "-3", "keeps_the_site's_symmetry": true, "dopant's_move_ang": 0.0, "bonds_ang": ["O 1.986", "O 1.986", "O 1.986", "O 1.986", "O 1.986", "O 1.986"], "the_replaced_atom's_bonds_ang": ["O 2.183", "O 2.183", "O 2.183", "O 2.183", "O 2.183", "O 2.183"], "atoms_near_the_dopant_ang": ["Al 0.000 0.000 0.000", "O 1.296 1.264 -0.817", "O -1.296 -1.264 0.817", "O 0.817 -1.296 -1.264", "O 1.264 -0.817 1.296", "O -0.818 1.296 1.264", "O -1.264 0.817 -1.296", "In 2.143 0.031 -2.484", "In -0.031 2.484 -2.143", "In -2.143 -0.031 2.484", "In 0.031 -2.484 2.143", "In -2.484 2.143 0.031", "In 2.484 -2.143 -0.031", "In 2.508 2.851 0.011", "In -2.508 -2.851 -0.011", "In 0.011 2.508 2.851", "In 2.851 0.011 2.508", "In -2.851 -0.011 -2.508", "In -0.011 -2.508 -2.851", "O 3.670 1.349 0.962", "O -3.671 -1.349 -0.962", "O -0.962 -3.671 -1.349", "O 1.349 0.962 3.670", "O 0.962 3.670 1.349", "O -1.349 -0.962 -3.671", "O 0.960 1.426 -3.699", "O 3.699 -0.961 -1.426", "O -0.960 -1.426 3.699", "O -3.699 0.960 1.426", "O 1.426 -3.699 0.960", "O -1.426 3.699 -0.961"], "other_forms": [{"energy_over_it_eV": 0.21, "site": "In 24d, beside 6 O", "point_group": "2", "keeps_the_site's_symmetry": true, "dopant's_move_ang": 0.01, "bonds_ang": ["O 1.943", "O 1.943", "O 2.007", "O 2.007", "O 2.071", "O 2.071"]}], "notes": ["Another site or form lies close, and the other methods might prefer it."]}, "lattice_strain": {"method": "r²SCAN in VASP 6.6.1 (our patched build): the doped cell's stress, less the undoped cell's and corrected for the plane waves' cutoff and the forces left on its atoms, over the host's stiffness. This is the strain that would free the cell, to first order, averaged over the dopant's orientations. It includes the free carriers' own effect. The bands below are at the undoped lattice, and the gap's further change is the undoped host's under this strain, in r²SCAN.", "known_error": "Against measured lattices, for 17 dopants in Si, Ge, diamond, GaAs, GaSb and two oxides, the median error in the strain over the dopants' density was 0.25 Å³, or 9%, with every sign right, which passed our check. In those oxides, Nb's in SrTiO₃ was 1% too large, and Sn's in In₂O₃ 37% too small. It has no layered host.", "mean_linear_strain_percent": -0.193, "linear_strain_over_the_dopants'_density_ang3": -4.04, "gap's_further_change_eV": 0.033}, "bands": {"method": "Each method is a self-consistent run in VASP 6.6.1 (our patched build) on the structure above, with a Gaussian smearing of 0.08 eV and no spin–orbit coupling. Our own script unfolds its orbitals by projecting them on the host's Bloch states. A doped cell's band edge is where most of the weight of the host's edge state has gone, so the dopant's own states may lie in the gap beyond it. Where the dopant splits degenerate states, an edge or valley is the mean of those that fold onto one k-point of the cell. Changes are from the same cell with no dopant, and an edge's own shift is against the mean potential at the cores of the host's atoms beyond the dopant's neighbours. A share on an atom is that of the weight within all the atoms' spheres. Carriers count as free where over half of their orbital (or 35%, if that gives a whole number of them) lies on the host's few states nearest the edge, or nearly all on its nearest dozen, and the edge itself holds some. Two filled orbitals that share one such state evenly count as one. The plane waves reach 430 eV, with the PAW files Al_GW, In_d_GW and O_GW. The array folds host states near the conduction edge onto each other, and the dopant's self-consistent potential mixes them. The scattering potential is the root-mean-square matrix element between those that first become nearly level, about 0.99 eV from the edge and 0.54 Å⁻¹ apart, times the cell's volume. Where a second band is nearly level at the same wavevector, the mean includes the element with it too, which may be zero by symmetry. In the Born approximation the rate of scattering between them goes as its square. It isn't a mobility, and says nothing of scattering between other states. It's left out where the dopant mixes them strongly with further levels.", "known_error": "For 11 isovalent dopants in tetrahedral hosts and In₂O₃, HSE06's change of gap, with the lattice free, always had the measured sign, and a median error of 0.02 eV, or 18% (15 to 34% in the meta-GGAs). It missed our check on the differences between one host's dopants. In our tests on F in ZnO and Al in Si, a cutoff of 620 eV with finer grids moved the meta-GGAs' change of gap, Fermi level and mass by at most 1%. For Al in 54 atoms of Si, a finer k-mesh moved HSE06's by 3%, 1% and under 1%. The array's shape matters. For 147 dopants in two shapes of cell, scaled to one concentration, r²SCAN's change of gap differed by a median of 0.012 eV (28% of it), and for one in ten by over 0.04 eV, or more than its own size. ", "r²SCAN, a meta-GGA": {"k_mesh": "3×3×3, through Γ", "spin": "It was run without spin.", "outcome": "It gives no free carriers.", "undoped_gap_eV": 1.647, "gap_change_eV": 0.0, "conduction_edge": {"shift_eV": 0.011, "weight_kept_percent": 100, "on_the_dopant_percent": 0.4}, "valence_edge": {"shift_eV": 0.01, "weight_kept_percent": 97, "on_the_dopant_percent": 0.0}, "gap_between_the_cell's_filled_and_empty_bands_at_the_k_points_run_eV": 1.625, "conduction_band_at_the_level_that_one_electron_for_each_dopant_would_reach": {"slope_over_the_undoped_band's": 0.99, "with_only_the_seven_nearest_put_down_to_the_array": 0.99, "with_the_array's_own_slowing": 0.99, "weight_kept_percent": 99, "on_the_dopant_percent": 0.2, "on_the_replaced_atom_when_undoped_percent": 0.9}, "scattering_potential_for_electrons_eV_ang3": 37.0}, "TASK, a meta-GGA made for band gaps": {"k_mesh": "3×3×3, through Γ", "spin": "It was run without spin.", "outcome": "It gives no free carriers.", "undoped_gap_eV": 2.666, "gap_change_eV": 0.0, "conduction_edge": {"shift_eV": 0.012, "weight_kept_percent": 100, "on_the_dopant_percent": 0.3}, "valence_edge": {"shift_eV": 0.012, "weight_kept_percent": 97, "on_the_dopant_percent": 0.0}, "gap_between_the_cell's_filled_and_empty_bands_at_the_k_points_run_eV": 2.643, "conduction_band_at_the_level_that_one_electron_for_each_dopant_would_reach": {"slope_over_the_undoped_band's": 0.99, "with_only_the_seven_nearest_put_down_to_the_array": 0.99, "with_the_array's_own_slowing": 0.99, "weight_kept_percent": 99, "on_the_dopant_percent": 0.2, "on_the_replaced_atom_when_undoped_percent": 0.9}, "scattering_potential_for_electrons_eV_ang3": 45.0}, "LAK, a meta-GGA made for gaps and bonding": {"k_mesh": "3×3×3, through Γ", "spin": "It was run without spin.", "outcome": "It gives no free carriers.", "undoped_gap_eV": 1.917, "gap_change_eV": -0.005, "conduction_edge": {"shift_eV": 0.008, "weight_kept_percent": 100, "on_the_dopant_percent": 0.4}, "valence_edge": {"shift_eV": 0.012, "weight_kept_percent": 97, "on_the_dopant_percent": 0.0}, "gap_between_the_cell's_filled_and_empty_bands_at_the_k_points_run_eV": 1.883, "conduction_band_at_the_level_that_one_electron_for_each_dopant_would_reach": {"slope_over_the_undoped_band's": 1.0, "with_only_the_seven_nearest_put_down_to_the_array": 1.0, "with_the_array's_own_slowing": 0.99, "weight_kept_percent": 100, "on_the_dopant_percent": 0.3, "on_the_replaced_atom_when_undoped_percent": 1.0}, "scattering_potential_for_electrons_eV_ang3": 38.0}, "no_result": {"HSE06": "It wasn't run in this cell."}, "agreement": "The methods agree on the number of free carriers. At the undoped lattice the gap changes by no more than 0.01 eV in r²SCAN, TASK and LAK."}, "run_times": ["PBEsol relaxation of a doped cell in VASP, 12 runs (80 atoms): 305 to 844 s each on 8 vCPUs (AMD EPYC, Intel Xeon).", "r²SCAN relaxation of a doped cell in VASP, 8 runs (80 to 160 atoms): 933 to 9,595 s each on 32 vCPUs (AMD EPYC, Intel Xeon).", "r²SCAN bands of the doped cell in VASP (160 atoms): 7,179 s on 32 vCPUs (AMD EPYC).", "r²SCAN bands of the undoped cell in VASP (160 atoms): 5,321 s on 32 vCPUs (Intel Xeon).", "TASK bands of the doped cell in VASP (160 atoms): 8,575 s on 32 vCPUs (AMD EPYC).", "TASK bands of the undoped cell in VASP (160 atoms): 5,901 s on 32 vCPUs (AMD EPYC).", "LAK bands of the doped cell in VASP (160 atoms): 6,483 s on 32 vCPUs (AMD EPYC).", "LAK bands of the undoped cell in VASP (160 atoms): 6,269 s on 32 vCPUs (AMD EPYC).", "r²SCAN stress of the doped cell in VASP (160 atoms): 9,238 s on 32 vCPUs (AMD EPYC).", "r²SCAN stress of the undoped cell in VASP (160 atoms): 5,708 s on 32 vCPUs (Intel Xeon)."]}